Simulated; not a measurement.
{"formula": "MgHf2Zr", "space_group": "P4mm", "property": "plasma frequency and Fermi velocity", "method": {"name": "r²SCAN", "program": "The DFT code and BoltzTraP2 26.3.1", "known_error": "In our tests on 28 metals, its plasma frequencies missed the measured ones by 13% in the median and were mostly too high, most of all in the magnets Fe and FeSn, at 1.7 and 2.6 times the measured."}, "notes": ["BoltzTraP2 interpolated the bands from 528 irreducible k-points. The sums over the Fermi surface are at 300 K, without spin–orbit coupling. The plasma frequency is Drude's, unscreened. All electrons are taken to have one mean free path λ, which isn't calculated. Correlations that make electrons heavier are left out."], "values": {"plasma_frequency_eV": 3.73, "rms_fermi_velocity_1e5_m_per_s": 3.5, "resistivity_times_mean_free_path_1e-16_ohm_m2": 13.6, "lowest_plasma_frequency_eV": 3.36, "highest_plasma_frequency_eV": 3.91, "resistivity_times_mean_free_path_along_best_axis_1e-16_ohm_m2": 11.9, "resistivity_times_mean_free_path_along_worst_axis_1e-16_ohm_m2": 19.2}, "structure": {"cell": {"a": 3.128, "c": 9.247}, "sites": [["Mg", "1a", 0, 0, 0], ["Hf", "1a", 0, 0, 0.4928], ["Hf", "1b", 0.5, 0.5, 0.2595], ["Zr", "1b", 0.5, 0.5, 0.7368]], "relaxed_in": "r²SCAN", "starting_structure": "a calculated one from the Open Quantum Materials Database"}, "ground_state": {"method": "r²SCAN", "program": "dft", "energy_above_hull_meV_per_atom": 40, "magnetic_order": "none"}, "notes_on_the_results": {"notes": ["The plasma frequency is 3.91 eV in the ab plane and 3.36 along c, with a root mean square of 3.73. On their own k-mesh, these sums have 0.99 states per eV and atom at the Fermi level.", "The resistivity times λ is 11.9 × 10⁻¹⁶ Ω m² in the ab plane and 19.2 along c, with a harmonic mean of 13.6."]}, "run_times": {"this_property": ["r²SCAN single point with band energies, 5 runs (4 atoms, 486 k-points): from 13 s (bands at 98 k-points) to 30 s (bands at 528 k-points) on 4 vCPUs (AMD EPYC), summing to 2.0 min.", "BoltzTraP2, band interpolation and Boltzmann transport, 3 runs (4 atoms, 3 bands): from 3 s (98 irreducible k-points) to 4 s (528 irreducible k-points) on 4 vCPUs (Intel Xeon), summing to 11 s.", "Together these used 8.7 vCPU-minutes."]}}